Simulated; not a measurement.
{"formula": "Ag2HPO4", "space_group": "P3_112", "property": "orbital make-up of the electronic states", "method": {"name": "r²SCAN, with Löwdin's projections of the states", "program": "our DFT code", "known_error": "In our tests on 61 crystals, our DFT code and VASP agreed within 0.05 eV on a centre and 1 point on a share nine times in ten, but another choice of orbitals often changes a share by 10 to 60% of itself, and typically moves a centre by 0.1 eV, or by 0.3 for an early metal's d and 0.7 for a metal's p."}, "notes": ["Our DFT code projects the states on free atoms' orbitals, made orthogonal by Löwdin's method, and our own script averages over energy, so counts and shares are approximate.", "A shell's centre is the mean energy of the middle 80% of its filled states, over all its element's atoms, and its marks are the means around their 10% and 90% points. Its count includes its share of the bonds, so a formally empty shell has one too.", "Energies are from the valence-band top, and states are counted down to −12 eV. A shell may have gaps between its marks, so its centre is a mean and needn't be a level. Weight in a distant band can pull a mark far out, and the centre too.", "The shares of the highest filled and the lowest empty state are means over any states that are degenerate with them. Those within 0.3 eV can differ, since a flatter band nearby can outweigh that state.", "The remaining notes are on the crystal's structure and ground state.", "r²SCAN puts Cu's and Ag's filled d levels too high, so such a compound's gap is typically 0.8 to 1.5 eV too narrow, and can close."], "caution": "Some of these results are doubtful; see the notes after them.", "values": {"filled_shells": {"Ag 4d": {"electrons_per_atom": 9.9, "centre_eV": -1.91, "lower_mark_eV": -3.6, "upper_mark_eV": -0.7}, "H 1s": {"electrons_per_atom": 0.4, "centre_eV": -8.91, "lower_mark_eV": -10.1, "upper_mark_eV": -5.7}, "P 3p": {"electrons_per_atom": 1.1, "centre_eV": -6.25, "lower_mark_eV": -8.3, "upper_mark_eV": -3.1}, "O 2p": {"electrons_per_atom": 5.1, "centre_eV": -4.18, "lower_mark_eV": -7.8, "upper_mark_eV": -1.2}}, "shares_within_0.3_eV_of_the_valence_band_top_percent": {"Ag 4d": 60, "O 2p": 33, "the rest": 6}, "shares_within_0.3_eV_of_the_conduction_band_bottom_percent": {"Ag 4d": 14, "O 2p": 6, "H 1s": 1, "P 3p": 1, "the rest": 78}, "shares_of_the_highest_filled_state_percent": {"Ag 4d": 56, "O 2p": 39, "the rest": 5}, "shares_of_the_lowest_empty_state_percent": {"Ag 4d": 15, "O 2p": 3, "H 1s": 1, "P 3p": 1, "the rest": 80}}, "structure": {"cell": {"a": 6.319, "c": 8.628}, "sites": [["Ag", "3a", 0.0695, 0.9305, "1/3"], ["Ag", "3a", 0.8003, 0.1997, "1/3"], ["H", "3b", 0.352, 0.648, "5/6"], ["P", "3a", 0.4923, 0.5077, "1/3"], ["O", "6c", 0.1778, 0.4687, 0.8819], ["O", "6c", 0.4065, 0.1466, 0.7466]], "relaxed_in": "r²SCAN", "starting_structure": "a measured one from the Crystallography Open Database"}, "ground_state": {"method": "r²SCAN", "program": "our DFT code", "energy_above_hull_meV_per_atom": 4, "magnetic_order": "none"}, "notes_on_the_results": {"notes": ["What a shell has below the lowest energy that is counted, as in the 2s bands of N, O and F, is left out, so its count can be short. That limit may run through a band here, so the marks and centres of H 1s may depend on it.", "The rest of the states lies in shells that aren't named, such as most elements' outer s, or in no orbital, as between the atoms. At the conduction-band bottom it is so large that the named shells are a poor description. Most metals' empty p shells aren't projected on, so their neighbours' counts and shares take in part of that weight."]}, "run_times": {"this_property": ["Our DFT code, r²SCAN single point with density of states (24 atoms, 75 k-points, 700-point k-mesh for the density of states): 38 s on 16 vCPUs (AMD EPYC)."]}}